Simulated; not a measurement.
{"formula": "LaFe2Ga9", "space_group": "P6/mmm", "property": "magnetocrystalline anisotropy and orbital moments", "method": {"name": "r²SCAN with spin–orbit coupling, in the projected form, by second variation, summed by tetrahedra", "program": "dft", "known_error": "On 20 ferromagnetic metals in our tests, given their measured structures and orders, it had the measured easy direction for 16 and the anisotropy constant within a factor of two for 10, but another order can reverse its sign. r²SCAN has no unique form for spins that can tilt. On 60 random magnets with small cells, in the DFT code but with smearing, older PAW data and coarser k-meshes, the spin–orbit part in its multicollinear form, which we trust less, differed from the projected form's by a median of 21%, and had the other sign for 6. In the projected form, second variation came within 10% of self-consistent runs for 56 of the 58 of those that had both."}, "notes": ["In the calculated order, spins are opposed in all of the Fe–Fe pairs at 3.85 Å and in none at 4.54 Å. The real crystal's pattern can be another.", "The anisotropy is for 0 K, and includes the dipolar energy. We haven't tested the orbital moments against measurements.", "The remaining notes are on the crystal's structure and ground state.", "r²SCAN puts the magnetic metals Cr, Fe and Co too low in energy beside many of their compounds, so one that has been made can seem unstable, most of all where that element is among its competing phases.", "r²SCAN can give a metal moments that are too large, or that the real one lacks, and can choose the wrong order."], "caution": "Some of these results are doubtful; see the notes after them.", "structure": {"cell": {"a": 7.856, "c": 3.852}, "sites": [["La", "1a", 0, 0, 0], ["Fe", "2c", "1/3", "2/3", 0], ["Ga", "3f", 0.5, 0, 0], ["Ga", "6m", 0.208, 0.416, 0.5]], "relaxed_in": "r²SCAN", "starting_structure": "a calculated one from the Alexandria database"}, "values": {"anisotropy_constant_MJ_per_m3": 0.0041, "anisotropy_energy_meV_per_magnetic_atom": 0.0026, "easy_axis": "c", "direction_is_clear_of_the_k_point_error": false, "orbital_moments_μB": {"spins along c": {"La": -0.016, "Fe": 0.026}, "spins along a": {"La": -0.013, "Fe": 0.041}}}, "ground_state": {"method": "r²SCAN", "program": "dft", "energy_above_hull_meV_per_atom": 69, "magnetic_order": "antiferromagnetic"}, "notes_on_the_results": {"notes": ["Spin–orbit coupling is added to the collinear state by second variation. In r²SCAN the spin moments within atomic spheres are La ±0.10, Fe ±1.23 μB.", "The easy axis comes out as c. Spins at right angles to it, along a, cost 0.0026 meV per magnetic atom more, so K = 0.0041 MJ/m³, to within about 0.0179 from the k-points and how they are summed. K is too near its error, so which direction is easier isn't settled.", "In meV per magnetic atom, the energy along a less that along c is made of +0.0100 from spin–orbit coupling in second variation with smearing, −0.0022 from removing the smearing and −0.0052 from the dipolar fields between the atoms (without a sample's shape). Half the change in each element's spin–orbit energy is La +0.0139, Fe +0.0407, Ga −0.0463. That splits what two elements cause together equally between them, and would add up to the first part if second order were exact.", "Orbital moments are means over a site's atoms, projected on orthogonalised (Löwdin) atomic orbitals, in second variation, and positive where parallel to the atom's spin.", "The elements' parts nearly cancel, so second variation may be far off a self-consistent result.", "The dipolar part is summed over the spin density of the run without spin–orbit coupling. It leaves out each atom's field on itself, taking an atom to be all the points that lie nearest to it. With touching spheres as the atoms, it would be −0.0054 meV per magnetic atom, in place of −0.0052.", "In its projected form, r²SCAN sees the spin density only along the direction that is being tested, so a tilt of the spins away from that direction has no exchange field.", "The finest k-mesh has 1,000 points. The directions' energies are summed on it by tetrahedra, which have no smearing but converge more slowly with the k-mesh. The density, the spin and orbital moments and the elements' shares have a Gaussian smearing of 0.1 eV. The PAW data and the cutoff, of 561 eV, are the defaults of the DFT code."]}, "run_times": {"this_property": ["r²SCAN single point (24 atoms, 5×5×5 k-mesh, spin-polarised): 40 s on 8 vCPUs (Intel Xeon).", "NumPy and SciPy, dipolar sum over the spin density: 13 s on 8 vCPUs (Intel Xeon).", "r²SCAN single point with force-theorem magnetic anisotropy, continued from the converged state (24 atoms, 5×5×5 k-mesh, 10×10×10 k-mesh for the non-self-consistent bands, spin-polarised): 9.1 min on 8 vCPUs (Intel Xeon).", "Together these used 80 vCPU-minutes."]}}